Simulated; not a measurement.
{"formula": "Mg3Pd6Al", "space_group": "P2_1/m", "property": "orbital make-up of the electronic states", "method": {"name": "r²SCAN, with Löwdin's projections of the states", "program": "our DFT code", "known_error": "In our tests on 61 crystals, our DFT code and VASP agreed within 0.05 eV on a centre and 1 point on a share nine times in ten, but another choice of orbitals often changes a share by 10 to 60% of itself, and typically moves a centre by 0.1 eV, or by 0.3 for an early metal's d and 0.7 for a metal's p."}, "notes": ["Our DFT code projects the states on free atoms' orbitals, made orthogonal by Löwdin's method, and our own script averages over energy, so counts and shares are approximate.", "A shell's centre is the mean energy of the middle 80% of its filled states, over all its element's atoms, and its marks are the means around their 10% and 90% points. Its count includes its share of the bonds, so a formally empty shell has one too.", "Energies are from the Fermi level, and states are counted down to −12 eV, or −17 for Al 3p. A shell may have gaps between its marks, so its centre is a mean and needn't be a level. Weight in a distant band can pull a mark far out, and the centre too.", "Densities of states are of both spins, and are converged to about 5%, except beside narrow peaks and in dips. Those at the Fermi level are averaged over about 0.1 eV, so beside a steep edge they take in its tail."], "caution": "Some of these results are doubtful; see the notes after them.", "structure": {"cell": {"a": 7.492, "b": 4.497, "c": 9.556, "beta": 109.45}, "sites": [["Mg", "2e", 0.0334, 0.25, 0.3853], ["Mg", "2e", 0.2799, 0.25, 0.9889], ["Mg", "2e", 0.8668, 0.25, 0.7905], ["Pd", "2e", 0.167, 0.25, 0.6803], ["Pd", "2e", 0.3539, 0.25, 0.3083], ["Pd", "2e", 0.5667, 0.25, 0.8682], ["Pd", "2e", 0.6502, 0.25, 0.1813], ["Pd", "2e", 0.7385, 0.25, 0.495], ["Pd", "2e", 0.9589, 0.25, 0.0844], ["Al", "2e", 0.4534, 0.25, 0.592]], "relaxed_in": "r²SCAN", "starting_structure": "a calculated one from the Alexandria database"}, "values": {"filled_shells": {"Pd 4d": {"electrons_per_atom": 9.5, "centre_eV": -3.12, "lower_mark_eV": -4.7, "upper_mark_eV": -1.4}, "Al 3p": {"electrons_per_atom": 2.2, "centre_eV": -3.83, "lower_mark_eV": -6.5, "upper_mark_eV": -0.6}}, "states_at_the_fermi_level_per_eV_per_atom": 0.3, "mean_states_per_eV_per_atom_in_ranges_from_the_fermi_level": {"−1.5 to 0 eV": 0.57, "−0.3 to 0 eV": 0.32, "0 to 0.3 eV": 0.32, "0 to 1.5 eV": 0.31}, "shares_at_the_fermi_level_percent": {"Pd 4d": 38, "Al 3p": 15, "the rest": 47}, "states_at_the_fermi_level_per_eV_per_atom_of_its_element": {"Pd 4d": 0.19, "Al 3p": 0.44}}, "ground_state": {"method": "r²SCAN", "program": "our DFT code", "energy_above_hull_meV_per_atom": 58, "magnetic_order": "none"}, "notes_on_the_results": {"notes": ["Within 1.5 eV of the Fermi level the density of states, per eV and atom and averaged over about 0.1 eV, is highest (1.17) at −1.30 eV. Within 1.5 eV of the Fermi level it is lowest (0.25) at the upper end of that range.", "The rest of the states lies in shells that aren't named, such as most elements' outer s, or in no orbital, as between the atoms. At the Fermi level it is so large that the named shells are a poor description. Most metals' empty p shells aren't projected on, so their neighbours' counts and shares take in part of that weight."]}, "run_times": {"this_property": ["Our DFT code, r²SCAN single point with density of states (20 atoms, 160 k-points, 1,200-point k-mesh for the density of states): 2.6 min on 16 vCPUs (Intel Xeon)."]}}